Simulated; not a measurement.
{"film": "amorphous Ga–Zn oxide (Ga:Zn = 1:1)", "defect": "one H in an oxygen vacancy", "method": "Plane-wave PAW DFT in VASP 6.6.1, with the potentials In_d, Ga_d_GW, Zn, O and H, at 450 eV, in a periodic amorphous cell of about 72 metal atoms, made self-consistent at the one k-point (¼, ¼, ¼). Each run begins with a rough one in PBEsol, which in a charged cell gives a BRMIX warning, as it starts from neutral atoms. Every run is a single point at a structure that r²SCAN relaxed in our DFT code, in a cell that a learned potential had quenched. A defect's structure is a minimum from a search about one site. It needn't be the lowest there, nor its charge the stable one. The cell has one defect for about 100 O, and a uniform background cancels any charge. Its O are matched to the perfect film's by the least movement, which also names any vacant site, and a distance from the defect is from the nearest of that site and its H. r²SCAN and LAK are meta-GGAs, and HSE06 is a screened hybrid. A hyperfine coupling, as ESR or ENDOR sees it, is between the cell's one unpaired electron and a nucleus, with the atoms at rest, scalar relativity and no spin–orbit coupling. It has an isotropic (Fermi contact) part and a dipolar one, and its principal values include both. The core's polarisation is included for O, and left out for the metals. The nuclear g-factors are 5.586 for ¹H, −0.758 for ¹⁷O, 1.231 for ¹¹⁵In, 1.344 for ⁶⁹Ga and 0.350 for ⁶⁷Zn, from PySCF's table. An atom's spin is that within its own sphere, so the atoms' spins add up to less than one, and H's small sphere holds only about 37% of a neutral H atom's. The spread is the share of the atoms over which the spin lies, by the participation ratio of their spins' sizes. The pattern's standard deviation is that in field of all the ESR lines together, resolved splittings included, from the couplings of all the cell's In, Ga and H, taken as those isotopes, over all directions, at a g of 2 and in a much greater field. It isn't one line's width, and where one nucleus gives most of it, ESR may see separate lines. In, Ga and Zn count as bonded to O within 2.65, 2.35 and 2.5 Å, and to H within 2.45, 2.2 and 2.25, and H to O within 1.3.", "film's_making": "The film is modelled by 8 cubic, periodic and stoichiometric cells of 162 atoms, with no surface and no hydrogen of their own. A learned potential cooled each from a melt, at 10 K/ps from 1,900 to 700 K, at no pressure. r²SCAN relaxed the cells to zero pressure, though a cube keeps a shear stress of about 1 GPa, and aged them: it put a vacancy (neutral, and +2) or a proton at each O, or a hydride beside each metal atom, relaxed, undid that and relaxed again, and kept any form that was over 0.04 eV lower with no O–O or metal–metal bond. A wider search can still find lower ones. A sputtered or ALD film isn't made so, and its structure may differ.", "known_errors": "Such a form is almost never the stable one, and many sites have none. Of about 2,100, 99% lay over the mean of the two neighbouring charges in HSE06, and a neutral H atom by 1.7 to 3.2 eV. In eight small radicals in r²SCAN, each element's largest principal values were on average within 3% of those of PySCF with all electrons. In another, whose spin lies in a p orbital of O, r²SCAN's isotropic part there was 50% too large, and HSE06's 4%. At a Zn with spin in its d shell, the core's term that is left out can exceed the isotropic coupling. In six defects' cells in r²SCAN, four k-points moved the largest isotropic coupling by at most 3%, though in three the gap closed, so a larger cell, which wasn't tried, might not hold the electron so. LAK's and HSE06's values are at r²SCAN's structure, and would differ at their own. No second code has repeated a film.", "lab_check": "Against the largest principal values at ten nuclei, of interstitial Zn in ZnSe, H in CaF₂, muonium in MgO and the radicals ZnH, GaO and InO, HSE06's median miss was 5%, with eight within 30%, which passes our bars of 15% and three quarters. r²SCAN's was 5%, and LAK's 6%. But the only Ga and In among them, in GaO and InO, were 46 and 68% too small in HSE06, 30 and 44% in r²SCAN, and 10 and 12% in LAK. We found no measured coupling of a vacancy, or in a film.", "series": "Hyperfine couplings: single H atoms in oxygen vacancies in amorphous Ga–Zn oxide (Ga:Zn = 1:1)", "cell": {"name": "cell 5, site 101", "atoms_with_no_defect": "Ga36 Zn36 O90", "side_Å": 12.7, "film's_density_g/cm³": 5.17}, "charge": "0", "hydrogen_is": "H on metal", "metals_about_the_vacant_site_in_the_perfect_film": "Ga2Zn", "atoms_within_4_Å_of_the_defect_or_described_below,_by_their_numbers_in_this_cell,_xyz_in_Å": "the vacant site: 0.02 -0.51 0.19; H 161: 0.00 0.00 0.00; Ga 35: -1.33 0.31 -1.02; Ga 26: 0.16 0.52 1.64; Zn 70: 0.95 -2.12 1.69; O 93: 1.12 0.72 -2.30; O 156: -0.99 2.04 1.44; O 119: -2.69 0.08 0.22; O 81: -1.46 -1.21 -2.09; O 149: -1.44 2.04 -1.70; O 135: 1.79 1.15 2.19; O 114: -0.83 -0.04 3.09; O 96: 1.25 2.92 -0.15; Zn 63: 0.71 2.61 -1.96; Ga 18: -2.77 1.45 1.46; O 120: 1.75 -3.53 0.80; Zn 43: 2.82 2.12 0.71; Ga 23: -0.16 -2.02 -3.13; Zn 71: 3.02 0.32 -2.03; O 131: 1.39 -2.64 -2.51; Ga 27: -0.05 3.61 0.91; O 75: -0.29 -2.99 3.05; Zn 65: -1.53 1.48 4.24", "about_this_form": ["A wider search in r²SCAN has since found a lower form at this site and charge."], "electrons": "one more than O²⁻, OH⁻, H⁻ and H₂ need", "spin's_spread": {"r²SCAN": 0.038, "LAK": 0.037, "HSE06": 0.035}, "atom_with_the_most_spin_in_its_sphere": {"r²SCAN": "Zn 70", "LAK": "Zn 70", "HSE06": "Zn 70"}, "nuclei,_which_are_any_H_and_the_atoms_with_the_most_spin_or_contact_density": [{"nucleus": "¹H of atom 161", "neighbours_(and_how_many_O_each_metal_has)": "Ga at 1.70 Å (3 O), Ga at 1.73 Å (3 O); nearest O at 2.66 and 2.69 Å", "spin_in_s,_p_and_d": {"r²SCAN": "0.019 0.002 0.000", "LAK": "0.018 0.002 0.000", "HSE06": "0.017 0.002 0.000"}, "isotropic_coupling_MHz": {"r²SCAN": 75.0, "LAK": 71.7, "HSE06": 66.5}, "principal_values_MHz": {"r²SCAN": [67.6, 68.6, 88.8], "LAK": [64.1, 65.2, 85.7], "HSE06": [58.4, 59.7, 81.3]}}, {"nucleus": "⁶⁷Zn of atom 70", "neighbours": "O at 1.85 and 2.04 Å; nearest metal Ga at 2.76 Å", "from_the_defect_Å": 2.39, "in_the_perfect_film": "O at 1.90, 1.91 and 1.94 Å; nearest metal Zn at 2.83 Å", "moved_from_there_Å": 1.69, "spin_in_s,_p_and_d": {"r²SCAN": "0.148 0.077 -0.005", "LAK": "0.154 0.082 -0.007", "HSE06": "0.153 0.076 -0.001"}, "isotropic_coupling_MHz": {"r²SCAN": 685, "LAK": 688, "HSE06": 692}, "principal_values_MHz": {"r²SCAN": [673, 675, 707], "LAK": [676, 677, 710], "HSE06": [680, 681, 715]}}, {"nucleus": "¹⁷O of atom 114", "neighbours_(and_how_many_O_each_metal_has)": "Ga at 1.81 Å (4 O), Ga at 1.84 Å (3 O), Zn at 2.03 Å (5 O)", "from_the_defect_Å": 3.06, "in_the_perfect_film": "Ga at 1.81 Å (4 O), Ga at 1.82 Å (4 O), Zn at 2.03 Å (5 O)", "moved_from_there_Å": 0.14, "spin_in_s,_p_and_d": {"r²SCAN": "0.005 0.056 0.000", "LAK": "0.005 0.057 0.000", "HSE06": "0.005 0.052 0.000"}, "isotropic_coupling_MHz": {"r²SCAN": -42.3, "LAK": -43.8, "HSE06": -43.8}, "principal_values_MHz": {"r²SCAN": [-30.7, -30.8, -65.3], "LAK": [-32.8, -33.2, -65.4], "HSE06": [-32.5, -33.0, -65.9]}}, {"nucleus": "¹⁷O of atom 135", "neighbours_(and_how_many_O_each_metal_has)": "Ga at 1.83 Å (3 O), Ga at 1.85 Å (4 O), Zn at 2.04 Å (4 O)", "from_the_defect_Å": 3.05, "in_the_perfect_film": "Ga at 1.82 Å (4 O), Ga at 1.85 Å (4 O), Zn at 2.05 Å (4 O)", "moved_from_there_Å": 0.09, "spin_in_s,_p_and_d": {"r²SCAN": "0.004 0.048 0.000", "LAK": "0.004 0.051 0.000", "HSE06": "0.004 0.044 0.000"}, "isotropic_coupling_MHz": {"r²SCAN": -37.0, "LAK": -38.2, "HSE06": -36.9}, "principal_values_MHz": {"r²SCAN": [-26.8, -27.3, -57.0], "LAK": [-28.2, -28.5, -57.9], "HSE06": [-27.3, -27.7, -55.8]}}, {"nucleus": "⁶⁹Ga of atom 35", "neighbours": "O at 1.85, 1.86 and 1.87 Å; H at 1.70 Å; nearest metal Ga at 3.06 Å", "from_the_defect_Å": 1.7, "in_the_perfect_film": "O at 1.86, 1.86, 1.88 and 1.89 Å; nearest metal Ga at 3.04 Å", "moved_from_there_Å": 0.12, "spin_in_s,_p_and_d": {"r²SCAN": "0.020 0.027 0.004", "LAK": "0.018 0.026 0.004", "HSE06": "0.020 0.027 0.004"}, "isotropic_coupling_MHz": {"r²SCAN": 377, "LAK": 339, "HSE06": 371}, "principal_values_MHz": {"r²SCAN": [359, 360, 413], "LAK": [321, 321, 374], "HSE06": [353, 354, 407]}}, {"nucleus": "⁶⁹Ga of atom 26", "neighbours": "O at 1.83, 1.84 and 1.91 Å; H at 1.73 Å; nearest metal Zn at 2.76 Å", "from_the_defect_Å": 1.73, "in_the_perfect_film": "O at 1.82, 1.82, 1.84 and 1.89 Å; nearest metal Ga at 3.03 Å", "moved_from_there_Å": 0.08, "spin_in_s,_p_and_d": {"r²SCAN": "0.007 0.018 0.017", "LAK": "0.004 0.015 0.016", "HSE06": "0.009 0.021 0.017"}, "isotropic_coupling_MHz": {"r²SCAN": 121, "LAK": 69, "HSE06": 161}, "principal_values_MHz": {"r²SCAN": [97, 100, 166], "LAK": [44, 46, 117], "HSE06": [136, 138, 211]}}, {"nucleus": "⁶⁷Zn of atom 65", "neighbours": "O at 1.98, 2.03, 2.07, 2.09 and 2.16 Å; nearest metal Ga at 2.92 Å", "from_the_defect_Å": 4.75, "in_the_perfect_film": "O at 2.00, 2.03, 2.08, 2.09 and 2.13 Å; nearest metal Ga at 2.92 Å", "moved_from_there_Å": 0.08, "spin_in_s,_p_and_d": {"r²SCAN": "0.002 0.002 0.004", "LAK": "0.002 0.002 0.003", "HSE06": "0.002 0.002 0.002"}, "isotropic_coupling_MHz": {"r²SCAN": 10.1, "LAK": 9.8, "HSE06": 9.0}, "principal_values_MHz": {"r²SCAN": [9.0, 9.8, 11.6], "LAK": [8.7, 9.4, 11.2], "HSE06": [8.2, 8.7, 10.2]}}], "ESR_pattern's_standard_deviation_mT": {"whole": {"r²SCAN": 16.0, "LAK": 14.0, "HSE06": 16.4}, "without_the_nucleus_that_adds_most": {"r²SCAN": 5.4, "LAK": 3.6, "HSE06": 6.8}}, "run_times": ["r²SCAN single point with spin, and hyperfine couplings, in VASP (162 atoms): 1,339 s on 16 vCPUs (AMD EPYC).", "LAK single point with spin, and hyperfine couplings, in VASP (162 atoms): 1,459 s on 16 vCPUs (Intel Xeon).", "HSE06 single point with spin, and hyperfine couplings, in VASP (162 atoms): 3,248 s on 32 vCPUs (AMD EPYC)."]}